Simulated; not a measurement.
{"material": "amorphous Sb₁₂Ga₉Te₇₉", "family": "chalcogenide glasses", "design": {"Ge": 0, "As": 0, "Sb": 12, "Si": 0, "Ga": 9, "chalcogens": {"Te": 100}}, "nominal_atomic_percent": {"Sb": 12, "Ga": 9, "Te": 79.0}, "method": "One small cell of this glass, which a learned potential quenched from the melt. r²SCAN-D3 in the DFT code relaxed the atoms without spin, in a cell whose volume the potential had set, and HSE06 was run on the result. A gap lies between a cell's highest filled and lowest empty levels at Γ. The gap without tail states leaves about four orbitals per hundred atoms out of each band. The formation energy is from the elements' crystals, with no correction. The quench is many orders of magnitude faster than any real melt's, and the glass has no hydrogen or pores, so a deposited film may be denser or lighter. This composition may crystallise or unmix when it is really melted. In tests r²SCAN-D3 lowered the potential's resting cells by 20 to 75 meV/atom, so the potential's structures are approximate. No glass with Sb and without Ge was compared with measurements. In such selenides this potential has given Sb four Se at 2.72 Å, where measured Ge–Ga–Sb–Se glasses have three at 2.58 Å, so this network may be its artefact.", "check_against_measurements": "None of these values has been checked against measurements.", "atoms_in_the_cell": {"Ga": 8, "Sb": 10, "Te": 64}, "shows_crystalline_order": false, "formation_energy_ev_per_atom": -0.03, "r2scan_gap_ev": 0.238, "r2scan_gap_without_tail_states_ev": 0.912, "hse06_gap_ev": 0.348, "hse06_gap_without_tail_states_ev": 1.211, "relaxation": {"converged": true, "steps": 21, "energy_change_ev": -3.194, "largest_force_left_ev_per_angstrom": 0.043}, "structure_from_the_learned_potential": {"cubic_cell_side_angstrom": 14.174, "positions_angstrom": {"Ga": [[5.434, 12.603, 11.412], [12.832, 10.56, 4.399], [5.039, 10.477, 0.293], [0.501, 8.472, 6.12], [9.995, 8.084, 3.127], [8.11, 1.059, 10.387], [13.938, 3.672, 2.035], [11.153, 1.357, 2.724]], "Sb": [[2.432, 3.066, 13.783], [5.354, 1.189, 7.277], [7.932, 13.853, 0.272], [13.185, 8.289, 9.726], [9.229, 12.784, 5.33], [2.888, 7.034, 8.909], [2.029, 10.041, 2.365], [9.252, 5.989, 6.84], [3.699, 2.376, 3.36], [10.03, 5.35, 10.487]], "Te": [[4.052, 8.306, 1.364], [10.438, 10.751, 3.352], [2.606, 5.639, 3.474], [11.13, 9.389, 13.38], [8.211, 6.638, 13.447], [4.015, 3.1, 9.145], [11.08, 4.238, 8.11], [0.163, 0.05, 8.352], [11.312, 6.837, 5.013], [2.738, 5.445, 11.335], [2.311, 1.031, 5.968], [8.205, 1.197, 7.801], [1.042, 5.383, 0.502], [12.687, 11.501, 11.051], [6.067, 2.443, 11.491], [2.197, 11.984, 5.98], [4.689, 0.313, 13.121], [4.924, 13.878, 2.992], [11.005, 7.112, 0.802], [10.141, 2.293, 11.62], [6.504, 8.711, 6.948], [11.473, 3.477, 1.264], [0.182, 9.762, 0.224], [12.837, 6.058, 11.759], [9.731, 10.989, 7.589], [14.089, 3.952, 10.349], [5.767, 3.593, 5.497], [6.573, 10.027, 4.416], [3.016, 9.182, 5.928], [11.815, 13.687, 6.132], [12.424, 13.529, 1.575], [2.06, 0.087, 10.401], [1.289, 1.456, 1.781], [4.179, 12.887, 9.098], [8.598, 3.616, 4.944], [8.586, 0.748, 2.944], [3.2, 12.411, 0.733], [4.968, 3.649, 1.091], [8.183, 4.77, 2.409], [0.405, 12.503, 3.816], [7.28, 4.785, 9.163], [8.227, 2.87, 13.598], [5.343, 6.234, 12.473], [0.811, 11.928, 12.802], [13.034, 10.325, 7.024], [1.997, 3.527, 7.153], [8.502, 9.205, 12.388], [12.105, 14.003, 10.039], [7.473, 7.398, 3.281], [13.944, 8.257, 3.552], [0.115, 6.429, 7.761], [10.593, 13.277, 13.682], [7.349, 11.175, 1.323], [0.214, 4.485, 4.495], [4.332, 6.402, 5.555], [4.979, 10.088, 11.907], [1.758, 9.188, 10.249], [10.029, 7.942, 9.103], [6.093, 7.208, 9.879], [5.841, 12.879, 5.442], [8.091, 12.746, 11.282], [7.068, 11.051, 8.391], [12.129, 2.035, 5.093], [14.118, 2.018, 12.304]]}}, "structure_relaxed_by_dft": {"cubic_cell_side_angstrom": 14.174, "positions_angstrom": {"Ga": [[5.213, 12.537, 11.225], [12.917, 10.643, 4.225], [4.687, 10.262, 0.045], [0.698, 8.57, 6.101], [10.193, 8.112, 3.45], [8.024, 0.974, 10.418], [14.082, 3.739, 1.844], [11.104, 1.234, 2.289]], "Sb": [[2.644, 3.382, 13.72], [5.286, 1.209, 7.241], [7.858, 13.809, 0.231], [12.9, 8.209, 9.621], [9.175, 12.472, 5.252], [2.799, 7.5, 9.027], [2.197, 9.941, 2.766], [9.301, 5.896, 6.8], [4.09, 2.846, 3.301], [10.028, 5.092, 10.588]], "Te": [[3.942, 8.173, 1.427], [10.513, 10.804, 3.21], [2.529, 5.542, 3.676], [11.924, 9.588, 0.108], [8.396, 6.717, 13.599], [3.943, 3.641, 8.993], [11.216, 4.286, 8.149], [14.053, 0.669, 8.947], [11.475, 7.193, 5.534], [2.803, 5.343, 10.923], [2.622, 1.105, 5.548], [8.15, 1.389, 7.885], [1.041, 5.549, 0.318], [12.259, 10.912, 11.304], [6.005, 2.428, 11.513], [1.169, 12.65, 6.275], [4.486, 0.253, 12.99], [4.905, 13.934, 3.235], [11.388, 7.101, 1.26], [10.089, 2.097, 11.649], [6.74, 8.589, 6.545], [11.707, 3.314, 0.772], [0.591, 9.417, 0.119], [12.579, 6.209, 11.622], [9.616, 10.854, 7.58], [13.552, 3.189, 10.416], [5.927, 3.733, 5.433], [6.721, 10.06, 4.169], [3.142, 9.453, 5.83], [11.494, 13.893, 6.22], [12.436, 13.473, 1.153], [2.064, 0.38, 10.9], [1.645, 1.68, 1.597], [3.899, 13.198, 9.004], [8.841, 3.478, 4.958], [8.595, 0.609, 2.769], [3.143, 12.37, 0.744], [5.203, 4.081, 0.911], [9.072, 4.819, 2.6], [0.233, 12.713, 3.625], [7.378, 4.287, 8.916], [8.036, 2.711, 13.542], [5.866, 6.278, 12.516], [0.998, 11.918, 13.112], [13.278, 10.535, 6.864], [1.692, 3.147, 7.222], [8.649, 9.441, 13.197], [11.916, 13.076, 9.59], [7.697, 7.373, 3.317], [14.086, 8.284, 3.584], [0.517, 6.475, 7.688], [10.403, 13.015, 13.488], [7.155, 10.846, 0.969], [0.063, 4.368, 4.39], [4.22, 6.788, 5.658], [4.668, 10.036, 11.645], [1.189, 9.329, 10.41], [9.313, 7.822, 9.653], [6.632, 6.991, 9.784], [5.698, 12.931, 5.699], [7.833, 12.654, 11.057], [6.976, 10.782, 8.353], [11.892, 2.02, 4.7], [14.06, 1.912, 12.8]]}}, "run_times": ["a learned potential's quench at 0.5 K/ps in LAMMPS, 4 melts to a run, 4 runs (400 atoms): 5,370 to 6,737 s each on 4 vCPUs (AMD EPYC).", "a learned potential's quench of 6 small cells in LAMMPS (78 atoms): 255 s on 4 vCPUs (AMD EPYC).", "r²SCAN-D3 relaxation, 6 runs (77 to 82 atoms): 207 to 612 s each on 16 vCPUs (AMD EPYC, Intel Xeon).", "r²SCAN-D3 single point, 6 runs (77 to 82 atoms): 11 to 23 s each on 16 vCPUs (AMD EPYC).", "HSE06 single point, 6 runs (77 to 82 atoms): 30 to 58 s each on 16 vCPUs (AMD EPYC)."]}